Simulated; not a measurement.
{"formula": "Y", "space_group": "Fm-3m", "property": "Bader charges", "method": {"name": "r²SCAN, with Bader's analysis of the density", "program": "our DFT code", "known_error": "In our tests on over 100 crystals, our DFT code's and VASP's mean charges of an element differed by 0.01 e in the median, and by about 0.3 e at most, in perchlorates, where our DFT code's match a calculation with all the electrons."}, "notes": ["A Bader charge is not an oxidation state: in a salt it's usually smaller, and in an alloy it also counts how the atoms share the space.", "Our own script averages the atoms' charges, and gives any maximum of the density on a bond between two like atoms of a non-metal or metalloid to those atoms.", "Electrons between the atoms, as in an electride, count as an atom's unless the density has a maximum there.", "The remaining notes are on the crystal's structure and ground state.", "A real form can lie above another if it is made at high pressure or temperature. DFT can also misrank two forms, as r²SCAN puts rutile above anatase, and hcp Co above bcc."], "caution": "Some of these results are doubtful; see the notes after them.", "values": {"mean_charges_e": {"Y": null}, "mean_basin_volumes_Å3": {"Y": 31.4}, "electrons_outside_the_atoms_per_formula_unit": null}, "structure": {"cell": {"a": 5.1}, "sites": [["Y", "4a", 0, 0, 0]], "relaxed_in": "r²SCAN", "starting_structure": "a calculated one from the Open Quantum Materials Database"}, "ground_state": {"method": "r²SCAN", "program": "our DFT code", "energy_above_hull_meV_per_atom": 87, "magnetic_order": "none"}, "notes_on_the_results": {"notes": ["The density has maxima away from the nuclei, whose 0.18 electrons per formula unit belong to no atom.", "Some are so faint that a small change of the density could remove them. Y has +0.18 e with them and about +0.00 without, so its charge is not settled.", "The basins leave out 5% of the cell, where the density is under 0.001 electrons per bohr³ or belongs to no atom.", "The remaining notes are on the crystal's structure and ground state.", "Another structure of this formula, a measured one (COD 9010984) in space group P6_3/mmc, lies 87 meV per atom below the crystal."]}, "run_times": {"this_property": ["Our DFT code, r²SCAN single point with Bader charges (1 atom, 18×18×18 k-mesh): 4 s on 4 vCPUs (Intel Xeon)."]}}